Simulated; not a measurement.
{"series": "The ions of Ir(C5Me5)L (L neutral), in the gas", "what_changes": "the ligand L", "about": "These values are gathered from the members' own records, and the series may have further members that aren't given here. A pair of members is compared in the methods that have both. The methods disagree on it if two put it in opposite orders, each by more than any stated margin, and it's otherwise too close to tell if one is within that margin. Signs are counted likewise. A percentage is null where the mean size is within the margin. Agreement between methods doesn't show that they're right.", "quantities": [{"quantity": "the vertical ionisation energy, in eV", "methods_and_checks": ["Single points in PySCF, in a triple-zeta basis with diffuse functions (quadruple zeta for CCSD(T)), on ωB97X-D3(BJ) structures, with a shared spin–orbit shift and, unless the value is vertical, zero-point energy. A member may never have been made. The check that follows covers only the members that are marked as within it. On 24 measured vertical ionisation energies of transition metals' compounds (d⁰ and d¹⁰ halides and oxides, metallocenes and two carbonyls), ωB97M-V is off by a mean of 0.22 eV (2.3%), which passes the limit of 5% that was set beforehand, as do its trends."], "members": [{"member": "Ir(C5Me5)(cod) (L = cod, 1,5-cyclooctadiene)", "ωB97M-V": 6.68, "PBE0-D3(BJ)": 6.5, "r²SCAN-D4": 6.4, "B2GP-PLYP-D3(BJ)": 6.6}, {"member": "Ir(C5Me5)(C2H4) (L = C2H4, ethylene)", "ωB97M-V": 6.59, "PBE0-D3(BJ)": 6.46, "r²SCAN-D4": 6.36, "B2GP-PLYP-D3(BJ)": 6.53}, {"member": "Ir(C5Me5)(CO) (L = CO, carbonyl)", "note": "The singlet of Ir(C5Me5)(CO) lies too close to its triplet to be sure of its spin.", "ωB97M-V": 6.33, "PBE0-D3(BJ)": 6.3, "r²SCAN-D4": 6.34, "B2GP-PLYP-D3(BJ)": 6.24}], "agreement": {"margin": 0.05, "all methods": {"on_each_member's_sign": {"agree": 3, "disagree": 0}, "on_each_pair's_order": {"agree": 1, "disagree": 0, "too_close_to_tell": 2}}, "PBE0-D3(BJ) against ωB97M-V": {"on_each_member's_sign": {"agree": 3, "disagree": 0}, "on_each_pair's_order": {"agree": 2, "disagree": 0, "too_close_to_tell": 1}, "mean_difference": -0.113, "mean_absolute_difference_as_percent_of_the_mean_size": 1.7, "mean_absolute_difference_in_changes_between_members_as_percent_of_their_mean_size": 42.9}, "r²SCAN-D4 against ωB97M-V": {"on_each_member's_sign": {"agree": 3, "disagree": 0}, "on_each_pair's_order": {"agree": 1, "disagree": 0, "too_close_to_tell": 2}, "mean_difference": -0.167, "mean_absolute_difference_as_percent_of_the_mean_size": 2.7, "mean_absolute_difference_in_changes_between_members_as_percent_of_their_mean_size": 82.9}, "B2GP-PLYP-D3(BJ) against ωB97M-V": {"on_each_member's_sign": {"agree": 3, "disagree": 0}, "on_each_pair's_order": {"agree": 3, "disagree": 0}, "mean_difference": -0.0767, "mean_absolute_difference_as_percent_of_the_mean_size": 1.2, "mean_absolute_difference_in_changes_between_members_as_percent_of_their_mean_size": 8.6}}}, {"quantity": "the adiabatic ionisation energy, in eV", "methods_and_checks": ["Single points in PySCF, in a triple-zeta basis with diffuse functions (quadruple zeta for CCSD(T)), on ωB97X-D3(BJ) structures, with a shared spin–orbit shift and, unless the value is vertical, zero-point energy. A member may never have been made. Each ion has the lowest form that any start reached. Other isomers weren't searched for, and may lie lower. The check that follows covers only the members that are marked as within it. On 23 measured adiabatic ionisation energies of transition metals' compounds (small oxides, carbonyls, Cp compounds and three monofluorides), ωB97M-V is off by a mean of 0.22 eV (2.9%), which passes the limit of 5% that was set beforehand, as do its trends."], "members": [{"member": "Ir(C5Me5)(cod) (L = cod, 1,5-cyclooctadiene)", "ωB97M-V": 6.21, "PBE0-D3(BJ)": 6.13, "r²SCAN-D4": 6.06, "B2GP-PLYP-D3(BJ)": 6.23}, {"member": "Ir(C5Me5)(C2H4) (L = C2H4, ethylene)", "ωB97M-V": 6.15, "PBE0-D3(BJ)": 6.08, "r²SCAN-D4": 6.0, "B2GP-PLYP-D3(BJ)": 6.1}, {"member": "Ir(C5Me5)(CO) (L = CO, carbonyl)", "note": "The singlet of Ir(C5Me5)(CO) lies too close to its triplet to be sure of its spin.", "ωB97M-V": 6.12, "PBE0-D3(BJ)": 6.12, "r²SCAN-D4": 6.21, "B2GP-PLYP-D3(BJ)": 6.08}], "agreement": {"margin": 0.05, "all methods": {"on_each_member's_sign": {"agree": 3, "disagree": 0}, "on_each_pair's_order": {"agree": 0, "disagree": 1, "too_close_to_tell": 2}}, "PBE0-D3(BJ) against ωB97M-V": {"on_each_member's_sign": {"agree": 3, "disagree": 0}, "on_each_pair's_order": {"agree": 0, "disagree": 0, "too_close_to_tell": 3}, "mean_difference": -0.05, "mean_absolute_difference_as_percent_of_the_mean_size": 0.8, "mean_absolute_difference_in_changes_between_members_as_percent_of_their_mean_size": 88.9}, "r²SCAN-D4 against ωB97M-V": {"on_each_member's_sign": {"agree": 3, "disagree": 0}, "on_each_pair's_order": {"agree": 1, "disagree": 1, "too_close_to_tell": 1}, "mean_difference": -0.07, "mean_absolute_difference_as_percent_of_the_mean_size": 2.1, "mean_absolute_difference_in_changes_between_members_as_percent_of_their_mean_size": 266.7}, "B2GP-PLYP-D3(BJ) against ωB97M-V": {"on_each_member's_sign": {"agree": 3, "disagree": 0}, "on_each_pair's_order": {"agree": 2, "disagree": 0, "too_close_to_tell": 1}, "mean_difference": -0.0233, "mean_absolute_difference_as_percent_of_the_mean_size": 0.6, "mean_absolute_difference_in_changes_between_members_as_percent_of_their_mean_size": 77.8}}}, {"quantity": "the adiabatic electron affinity, in eV", "methods_and_checks": ["Single points in PySCF, in a triple-zeta basis with diffuse functions (quadruple zeta for CCSD(T)), on ωB97X-D3(BJ) structures, with a shared spin–orbit shift and, unless the value is vertical, zero-point energy. A member may never have been made. Each ion has the lowest form that any start reached. Other isomers weren't searched for, and may lie lower. The check that follows covers only the members that are marked as within it. On 36 measured adiabatic electron affinities of transition metals' compounds (mostly oxides and carbonyls, with only two halides), ωB97M-V is off by a mean of 0.20 eV (9.8%), which passes the limit of 12% that was set beforehand, as do its trends."], "members": [{"member": "Ir(C5Me5)(cod) (L = cod, 1,5-cyclooctadiene)", "note": "No form of Ir(C5Me5)(cod)⁻ was found that holds its electron and lies less than 1 eV above Ir(C5Me5)(cod), in ωB97X-D3(BJ) and without zero-point energy."}, {"member": "Ir(C5Me5)(C2H4) (L = C2H4, ethylene)", "ωB97M-V": 0.65, "PBE0-D3(BJ)": 0.59, "r²SCAN-D4": 0.65, "B2GP-PLYP-D3(BJ)": 0.57}, {"member": "Ir(C5Me5)(CO) (L = CO, carbonyl)", "note": "The singlet of Ir(C5Me5)(CO) lies too close to its triplet to be sure of its spin.", "ωB97M-V": 1.29, "PBE0-D3(BJ)": 1.29, "r²SCAN-D4": 1.33, "B2GP-PLYP-D3(BJ)": 1.52}], "agreement": {"margin": 0.05, "all methods": {"on_each_member's_sign": {"agree": 2, "disagree": 0}, "on_each_pair's_order": {"agree": 1, "disagree": 0}}, "PBE0-D3(BJ) against ωB97M-V": {"on_each_member's_sign": {"agree": 2, "disagree": 0}, "on_each_pair's_order": {"agree": 1, "disagree": 0}, "mean_difference": -0.03, "mean_absolute_difference_as_percent_of_the_mean_size": 3.1, "mean_absolute_difference_in_changes_between_members_as_percent_of_their_mean_size": 9.4}, "r²SCAN-D4 against ωB97M-V": {"on_each_member's_sign": {"agree": 2, "disagree": 0}, "on_each_pair's_order": {"agree": 1, "disagree": 0}, "mean_difference": 0.02, "mean_absolute_difference_as_percent_of_the_mean_size": 2.1, "mean_absolute_difference_in_changes_between_members_as_percent_of_their_mean_size": 6.3}, "B2GP-PLYP-D3(BJ) against ωB97M-V": {"on_each_member's_sign": {"agree": 2, "disagree": 0}, "on_each_pair's_order": {"agree": 1, "disagree": 0}, "mean_difference": 0.075, "mean_absolute_difference_as_percent_of_the_mean_size": 16.0, "mean_absolute_difference_in_changes_between_members_as_percent_of_their_mean_size": 48.4}}}, {"quantity": "the peak of the total cross section for ionisation by electrons, in Å²", "methods_and_checks": ["The binary-encounter-Bethe (BEB) model, on PySCF's Hartree–Fock orbitals with its threshold moved to DFT's ionisation energy, or on G₀W₀'s levels from ωB97X-D3(BJ). Both have core potentials beyond Ne. On 1 measured peak cross section of a transition metal's compound, BEB on Hartree–Fock's levels is off by 0.30 Å² (2.0%), but that is too few to judge."], "members": [{"member": "Ir(C5Me5)(cod) (L = cod, 1,5-cyclooctadiene)", "BEB on Hartree–Fock's levels": 49.4, "BEB on G₀W₀'s levels": 58.9}, {"member": "Ir(C5Me5)(C2H4) (L = C2H4, ethylene)", "BEB on Hartree–Fock's levels": 35.5, "BEB on G₀W₀'s levels": 42.2}, {"member": "Ir(C5Me5)(CO) (L = CO, carbonyl)", "note": "The singlet of Ir(C5Me5)(CO) lies too close to its triplet to be sure of its spin.", "BEB on Hartree–Fock's levels": 31.6, "BEB on G₀W₀'s levels": 37.6}], "agreement": {"BEB on G₀W₀'s levels against BEB on Hartree–Fock's levels": {"on_each_member's_sign": {"agree": 3, "disagree": 0}, "on_each_pair's_order": {"agree": 3, "disagree": 0}, "mean_difference": 7.4, "mean_absolute_difference_as_percent_of_the_mean_size": 19.1, "mean_absolute_difference_in_changes_between_members_as_percent_of_their_mean_size": 19.7}}}, {"quantity": "the mean static electronic polarisability, in Å³", "methods_and_checks": ["ωB97M-V without its VV10 term, in PySCF, with all electrons in x2c-TZVPPall and diffuse functions. The polarisability is the electronic part alone, from the dipole in small static fields. The check that follows covers only the members that are marked as within it. On 16 measured polarisabilities (of hydrides, halides, three metallocenes and OsO4), ωB97M-V is off by a mean of 0.31 Å³ (3.6%), which passes the limit of 6% that was set beforehand, as do its trends."], "members": [{"member": "Ir(C5Me5)(cod) (L = cod, 1,5-cyclooctadiene)", "ωB97M-V": 34.7}, {"member": "Ir(C5Me5)(C2H4) (L = C2H4, ethylene)", "ωB97M-V": 26.2}, {"member": "Ir(C5Me5)(CO) (L = CO, carbonyl)", "note": "The singlet of Ir(C5Me5)(CO) lies too close to its triplet to be sure of its spin.", "ωB97M-V": 25.5}]}]}